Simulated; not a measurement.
{"formula": "Mg4Pd3Sn8", "space_group": "P-4m2", "property": "plasma frequency and Fermi velocity", "method": {"name": "r²SCAN", "program": "The DFT code and BoltzTraP2 26.3.1", "known_error": "In our tests on 28 metals, its plasma frequencies missed the measured ones by 13% in the median and were mostly too high, most of all in the magnets Fe and FeSn, at 1.7 and 2.6 times the measured."}, "notes": ["BoltzTraP2 interpolated the bands from 1012 irreducible k-points. The sums over the Fermi surface are at 300 K, without spin–orbit coupling. The plasma frequency is Drude's, unscreened. All electrons are taken to have one mean free path λ, which isn't calculated. Correlations that make electrons heavier are left out.", "The remaining notes are on the crystal's structure and ground state.", "r²SCAN puts grey tin, the reference for Sn, about 0.1 eV per atom too far below white tin, the metal (against the real difference in Mehl et al., arXiv:2010.07168). So a metal's formation energy can be about 0.1 eV too high for each Sn atom, as our fit to measured intermetallics also finds, with a wide scatter. That changes its energy above the hull only where elemental Sn is a competing phase."], "structure": {"cell": {"a": 4.372, "c": 17.885}, "sites": [["Mg", "2g", 0, 0.5, 0.0978], ["Mg", "2g", 0, 0.5, 0.5901], ["Pd", "1a", 0, 0, 0], ["Pd", "1b", 0.5, 0.5, 0], ["Pd", "1c", 0.5, 0.5, 0.5], ["Sn", "2e", 0, 0, 0.2862], ["Sn", "2f", 0.5, 0.5, 0.2286], ["Sn", "2g", 0, 0.5, 0.4116], ["Sn", "2g", 0, 0.5, 0.9042]], "relaxed_in": "r²SCAN", "starting_structure": "a calculated one from the Alexandria database"}, "values": {"plasma_frequency_eV": 4.84, "rms_fermi_velocity_1e5_m_per_s": 6.94, "resistivity_times_mean_free_path_1e-16_ohm_m2": 15.4, "lowest_plasma_frequency_eV": 3.76, "highest_plasma_frequency_eV": 5.3, "resistivity_times_mean_free_path_along_best_axis_1e-16_ohm_m2": 13.0, "resistivity_times_mean_free_path_along_worst_axis_1e-16_ohm_m2": 24.1}, "ground_state": {"method": "r²SCAN", "program": "dft", "energy_above_hull_meV_per_atom": 111, "magnetic_order": "none"}, "notes_on_the_results": {"notes": ["The plasma frequency is 5.30 eV in the ab plane and 3.76 along c, with a root mean square of 4.84. On their own k-mesh, these sums have 0.42 states per eV and atom at the Fermi level.", "The resistivity times λ is 13.0 × 10⁻¹⁶ Ω m² in the ab plane and 24.1 along c, with a harmonic mean of 15.4."]}, "run_times": {"this_property": ["r²SCAN single point with band energies, 9 runs (15 atoms, 243 k-points): from 23 s (bands at 40 k-points) to 2.0 min (bands at 1,012 k-points) on 16 vCPUs, summing to 9.1 min.", "BoltzTraP2, band interpolation and Boltzmann transport, 5 runs (15 atoms, 10 bands): from 7 s (84 irreducible k-points) to 19 s (1,012 irreducible k-points) on 4 vCPUs (AMD EPYC), summing to 51 s.", "Together these used 2.5 vCPU-hours."]}}